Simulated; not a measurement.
{"formula": "LaSb3O9", "space_group": "Cmcm", "property": "point defect", "of": {"defect": "interstitial O"}, "method": {"name": "r²SCAN supercell at one k-point, searched from several starting structures in PBEsol, relaxed in VASP, given its energies by single points in our DFT code, corrected for its size, and set against HSE06's band edges", "program": "VASP 6.6.1 for the supercells' structures, with our DFT code for their energies, our DFT code for the band edges and the permittivity, and pydefect 0.10.1 for the correction", "known_error": "This sort of defect wasn't checked systematically, but donors' levels deeper than 0.1 eV were 0.4 eV from measured ones on average, and anion vacancies' 0.6 eV; formation energies were 0.5 eV off for Schottky and Frenkel pairs, nearly all in halides, and a like calculation of neutral oxygen vacancies was 0.8 eV off. All those tests but the oxygen vacancies' had VASP's energies for the supercells, and not our DFT code's. The cells weren't relaxed again in our DFT code, which would usually change the energies only slightly."}, "notes": ["Charges from +2 to −2 were calculated, in a supercell of 104 atoms whose images lie 11.0 Å apart. There, at one mean-value k-point, away from Γ, VASP relaxed 18 defect structures with PBEsol, and then, with r²SCAN, the best at each charge that the defect held. A relaxation stops, often at its first step in the second functional, once it is predicted to gain under 4 meV more in the first or 8 meV in the second, and that gain is counted. One that runs out of steps may have up to 50 meV left. The size correction (after Kumagai and Oba) uses a static permittivity of 12.7 to 19.9 by axis.", "O₂ is taken as no richer than at 1000 K and 1 bar, and all else is at 0 K.", "The remaining notes are on the crystal's structure and ground state.", "The gap in r²SCAN is typically 20 to 30% too narrow, by our tests."], "caution": "Some of these results are doubtful; see the notes after them.", "values": {"host_band_gap_eV": 3.51, "stable_charges": [2, 1, 0, -2], "transition_levels": [{"charges": "+2/+1", "above_valence_band_eV": 0.78, "below_conduction_band_eV": 2.73}, {"charges": "+1/0", "above_valence_band_eV": 1.8, "below_conduction_band_eV": 1.71}, {"charges": "0/-2", "above_valence_band_eV": 2.54, "below_conduction_band_eV": 0.97}], "formation_energy_with_fermi_level_at_valence_band_top_eV": {"+2": 0.31, "+1": 1.09, "0": 2.89, "-2": 7.97}, "formation_energy_with_fermi_level_in_mid_gap_eV": 2.85, "growth_for_these_energies": {"favours_the_defect": "most", "chemical_potentials_from_elements_at_0_K_eV": {"O": -1.1}, "in_equilibrium_with": ["O₂ gas at 1000 K and 1 bar"]}, "opposite_growth": {"chemical_potentials_from_elements_at_0_K_eV": {"O": -1.51}, "in_equilibrium_with": ["solid LaSbO₄ from the Materials Project", "solid LaSb₅O₁₂ from the Materials Project"], "adds_to_formation_energy_eV": 0.41}, "unpaired_electrons": {"+2": 0, "+1": 1, "0": 0, "-2": 0}}, "structure": {"cell": {"a": 6.556, "b": 8.894, "c": 11.816}, "sites": [["La", "4c", 0, 0.2552, 0.25], ["Sb", "4a", 0, 0, 0], ["Sb", "8f", 0, 0.3783, 0.5917], ["O", "4c", 0, 0.5607, 0.25], ["O", "8f", 0, 0.1638, 0.6151], ["O", "8f", 0, 0.3961, 0.074], ["O", "16h", 0.196, 0.112, 0.0984]], "relaxed_in": "r²SCAN", "starting_structure": "a measured one from the Crystallography Open Database"}, "ground_state": {"method": "r²SCAN", "program": "our DFT code", "energy_above_hull_meV_per_atom": 0, "magnetic_order": "none"}, "notes_on_the_results": {"notes": ["Aligned by the mean electrostatic potential, HSE06's valence-band top lies 0.87 eV below r²SCAN's, and its conduction-band bottom 0.28 eV above r²SCAN's, whose gap is 2.37 eV with the supercell's settings. These values leave out spin–orbit coupling, which hardly changes the ground state's gap. Unless it is said below, a deep level stays put while those edges move, so its depth changes by that edge's shift.", "The formation energies and levels are from single points in our DFT code with r²SCAN, at the same k-point, on the structures that VASP relaxed: the perfect cell's and the defect's at charges of +2, +1, 0, −1 and −2, and also as the trapped hole distorts it. The elements' energies are our DFT code's too, as the chemical potentials are. The structures, the spins, the orbitals that decide which states count and the relaxation that follows a capture are VASP's. So are r²SCAN's own gap and band edges above.", "The level (0/−2) takes more than one electron at once (negative U), and there the charge −1 lies 0.45 eV higher with its hole self-trapped (and its self-interaction taken out).", "At a charge of −2, it has 2 Sb at 2.03 Å, 1 La at 2.26 Å and 3 O at 2.31 Å, and one O atom has moved 1.1 Å away from it. At a charge of 0, it has 1 O at 1.46 Å, and one O atom has moved 0.8 Å away from it. At a charge of +1, with one unpaired electron and 64% of the atoms' spin on one O, it has 1 O at 1.38 Å. At a charge of +2, it has 2 O at 1.46 Å.", "From its element at 0 K, whatever else that would form, it costs 1.10 eV less.", "At a charge of 0 the defect can capture a hole from the valence-band top, which frees 1.80 eV. Its luminescence isn't settled, since with the atoms held the charge of +1 didn't stay on the defect, so these numbers are only for information. The atoms then move, by 6.4 amu^½ Å in mass-weighted distance, and give 1.22 eV to phonons, so the emission peaks at 0.58 eV. Of that relaxation, 0.17 eV is the correction for the cell's size, mostly for the ions' polarisation beyond it. The motion and its forces are only those within the cell. By the forces that set off that motion, the phonons' mean energy is 12 meV, and so the Huang–Rhys factor is 106. That makes the band 0.28 eV wide at half its height in the cold, and 0.60 eV at 300 K. The two states' parabolas cross 0.07 eV up, which is the classical barrier to capture without light. Any error in HSE06's gap passes into these energies. Stiff modes rule the phonons' mean energy, so the Huang–Rhys factor is a lower bound. By these energies so much of what the capture frees goes to phonons that it would hardly give light, so its peak and width are only for information. In our tests in GaN, this method's emission peaks were 0.15 to 0.9 eV too low.", "With the Fermi level at the valence-band top, the formation energy is 5.89 eV at a charge of −1. By these runs that charge is never stable.", "The level (+2/+1) lies inside r²SCAN's own valence band, and would leave the gap if it moved with that edge to HSE06's. Each charge's spin was chosen at a k-point that splits degenerate levels, and in PBEsol unless another came close there, so a higher one may be the true one. Only its likeliest places were calculated, so a lower one may have been missed. Only the nearest neighbours are listed, so longer bonds may be left out. HSE06 often makes so wide a gap too narrow, by a few tenths of an eV or, in the widest, by over 2 eV, so levels may lie further from one edge or both than is given, and one just inside the true gap may be missed. The edges' error also passes into the formation energies of charged states, and of those with a shallow or localised carrier.", "The remaining notes are on the crystal's structure and ground state.", "The crystal's relaxation began in space group P2_1/m with 26 atoms in the primitive cell, and ended within 0.03 Å of the higher symmetry of space group Cmcm."]}, "run_times": {"this_property": ["Our DFT code, r²SCAN single point, 8 runs: from 29 s (26 atoms, 24 k-points) to 3.2 min (105 atoms, 1 k-point, spin-polarised, charged cell) on 4 vCPUs (Intel Xeon), summing to 12 min.", "Our DFT code, r²SCAN single point (26 atoms, 120 k-points): 14 s on 16 vCPUs (AMD EPYC).", "Our DFT code, HSE06 single point (26 atoms, 24 k-points): 1.8 min on 16 vCPUs (AMD EPYC).", "Our DFT code, r²SCAN single point with band energies (26 atoms, 72 k-points, bands at 4 k-points): 9 s on 16 vCPUs (AMD EPYC).", "Our DFT code, r²SCAN single point with band energies (26 atoms, 72 k-points, bands at 14 k-points): 52 s on 4 vCPUs (Intel Xeon).", "Our DFT code, r²SCAN DFPT Γ-point phonons, permittivity and Born charges with their ground state (26 atoms, 48 k-points, further k-points of its own for the field's response): 2.1 min on 16 vCPUs (AMD EPYC).", "pydefect, finite-size charge corrections, 28 runs: 2 to 7 s each on 4 vCPUs, summing to 79 s.", "Its runs, timed or not, include those on the perfect crystal, and any on an element, but not those behind its hull of competing phases."]}}